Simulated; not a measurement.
{"formula": "CsAuI3", "space_group": "I4/mmm", "property": "the band gap in the modified Becke–Johnson potential, a semilocal stand-in for a hybrid", "method": {"name": "the mBJ potential, starting from the crystal as relaxed in r²SCAN+rVV10", "program": "VASP 6.6.1", "run_in": "mBJ", "in_general": "Tran and Blaha's potential (2009) is made for gaps. It is self-consistent on the ground state's structure and magnetic order, without spin–orbit coupling. In our tests against measured gaps, it erred by 0.2 eV without bias for 29 common s–p semiconductors, where r²SCAN was 0.55 too low. mBJ averaged 0.7 too low for wide-gap insulators, 0.4 for empty d shells and 1.3 for copper(I). Open d shells can be far off. VASP gives the potential and its levels, and our own scripts find the band edges.", "caveats": ["The authors of mBJ fitted its two parameters to the measured band gaps of 23 solids, and this crystal may have been among them."]}, "structure": {"cell": {"a": 8.216, "c": 11.992}, "sites": [["Cs", "4d", 0, 0.5, 0.25], ["Au", "2a", 0, 0, 0], ["Au", "2b", 0, 0, 0.5], ["I", "4e", 0, 0, 0.2183], ["I", "8h", 0.2689, 0.2689, 0]], "relaxed_in": "r²SCAN+rVV10", "starting_structure": "a measured one from the Crystallography Open Database"}, "values": {"band_gap_in_mBJ_in_eV": 0.43, "excess_of_the_least_direct_gap_over_the_band_gap_in_mBJ_in_eV": 0.04}, "notes_on_the_results": {"notes": ["Band gap in mBJ, by VASP, on the structure that r²SCAN+rVV10 gave: 0.43 eV, indirect, from a point near k = (0.4, 0, 0) to a point near k = (0.49, 0, 0.03). At their nearest, the two edges' k-points lie 0.07 Å⁻¹ apart. The least direct gap is 0.47 eV, at a point near k = (0.45, 0, 0.02). Here k is in the reciprocal axes of the conventional cell.", "The potential's strength c, which follows from the cell's mean of |∇ρ|/ρ, is 1.27. Becke and Johnson's own potential has c = 1.", "Band gap in r²SCAN+rVV10 itself, by our DFT code in the ground state: 0.54 eV, indirect, from a point near k = (0.41, 0, 0.03) to a point near k = (0.49, 0, 0.01)."]}, "run_times": {"this_calculation": ["VASP, mBJ ground state and band-edge search (10 atoms, 75 k-points): 4.5 min on 16 vCPUs (Intel Xeon)."]}}